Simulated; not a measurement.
{"step": "Ta((CH3)3CN)(N(CH3)2)3* → Ta((CH3)3CN)(CH3NCH2)(N(CH3)2)2* + H*", "covered_by": "H*, 28 in the cell, or 15.1 a nm²", "face": "Al₃Ta(110)", "about": "Part of a network of reactions for the thermal atomic layer deposition of Al3Ta on itself. The slab was cut from the crystal at rev-vdW-DF2's lattice (a = 3.846, c = 8.550 Å), and is 8.1 Å thick, with its lowest 57% of atoms held and Al outermost. In rev-vdW-DF2 it had the lowest surface energy of 23 endings of 9 low-index faces that aren't polar, each in its smallest cell, at chemical potentials midway between those of the film's equilibria with its two neighbouring solids. In rev-vdW-DF2's tests of this slab with Cl, CO and an adatom, a finer k-mesh than the energies' moved an energy of adsorption by up to 0.01 eV (0.7%), a wider cell (where the site was the same) by 0.01 eV (0.6%), and more held layers by 0.04 eV (2.3%), where the percentages are of those energies' mean size.", "method": "Plane-wave PAW DFT in our DFT code. rev-vdW-DF2 made the structures and vibrations, from starts that learned potentials proposed, and r²SCAN+rVV10, optB88-vdW and RPBE are single points on those structures. optB88-vdW is close kin to rev-vdW-DF2, so their agreement shows little. RPBE has no dispersion, so it binds large fragments too weakly, to the slab and to each other. A star marks what is adsorbed. Energies are electronic, with no zero-point energy unless they say so. PET-MAD ran with D3 dispersion. The slab is Al88Ta24, with its lowest 64 atoms held, in a cell of 1.86 nm² by 30 Å, with a dipole correction. Its k-mesh is 2×2 shifted for structures and 3×3 shifted for energies, which are extrapolated from a Gaussian smearing of 0.2 eV. Each energy had a search for lower electronic states. rev-vdW-DF2's also tested for a magnet, and the other methods have spin only where it found one. In a bond or a structure the slab's atoms are marked (s) and the layer's (l), and z is from the slab's highest atom under the layer alone. Atoms count as bonded within 1.22 times the sum of their covalent radii plus 0.1 Å, and hollows of different stacking aren't told apart. Wavenumbers are with the slab held still, so by the reduced mass the stretch of a bond to one of its atoms is too low, by up to about half where that atom is much the lighter. The layer is held still too, so the stretch of a heavy atom's bond to one of its light atoms can be several times too low. The layer's copies are spectators, and whatever the equation names is added to them. Every structure has that same count, which stay whole on the slab but are arranged anew, and its energy is taken against the layer alone, as its own search arranged it, which needn't be the lowest way. What is added can squeeze the spectators into the rest of a small cell, which can cost more than on a wide face at this coverage. Only a metal atom that is added, bare or in a complex, may bond to spectators, and not if one of its ligands is their like. Any other bond to one counts as another species, and so as another step. Whether such a layer would form, or last at a process's temperature, isn't tested here. Each reactant and product is at its lowest found, in a cell of its own with the whole layer. But Ta((CH3)3CN)(N(CH3)2)3* was sought by landing the free molecule, so a lower form may lie behind a barrier. A path may pass through such a form, and the values still count from the given one.", "the_layer_alone_in_rev-vdW-DF2": {"copies_by_their_bonds": {"H to 2 Al": 16, "H to 1 Al and 1 Ta": 8, "H to 1 Ta": 4}}, "search": "The learned potential PET-MAD began 18 scans and 40 guesses with the bonds half made, tried tops in 112 further arrangements of the spectators, and refined the lowest. DFT tried 3 of its lowest paths, and a lower one may exist. Moves between sites, of the spectators too, are taken to be faster than the step.", "known_errors": ["Against 15 barriers of small molecules on Ru, Rh, Ir and NiAl, derived from measurements (three are those of functionals that match molecular beams, one of them RPBE), the mean absolute error was 0.41 eV (46% of the mean size) in rev-vdW-DF2, 0.50 (55%) in r²SCAN+rVV10, 0.35 (39%) in optB88-vdW and 0.16 (18%) in RPBE. On average rev-vdW-DF2 put the 7 from the gas 0.56 eV (77%) too low, the 5 splittings on the surface 0.29 eV (31%) too low and the 3 recombinations 0.28 eV (22%) too high. In rev-vdW-DF2, 29 differences between them of over 0.2 eV (0.87 on average) were 58% off, and 86% had the right sign. So rev-vdW-DF2 missed our pass mark (0.2 eV and 25%, with differences under 50% off and 85% right in sign). RPBE met it. Trends between faces are barely tested. No measured case had a halogen, a precursor or a large ligand, or was on Mo or a silicide.", "In all 26 whole reactions that were checked against tabulated enthalpies (of metal halides, carbonyls and RuO₄), all four methods put the way from the gaseous precursor to the film too far uphill, by a mean 1.6 to 1.9 eV a molecule (47% to 57% of the mean size). Their spread doesn't show this error, and how it's shared among the steps is unknown.", "That check is of clean faces. Among spectators only two values were checked, water's binding among O on Ru and CO's barrier to burning among O on Rh (with 0.44 of a layer, against the measured 0.5), and the mean absolute error was 0.18 eV (20% of the mean size) in rev-vdW-DF2, 0.33 (37%) in r²SCAN+rVV10, 0.18 (21%) in optB88-vdW and 0.27 (30%) in RPBE. These are too few for a pass.", "A lower arrangement may exist. A fragment that is no step's reactant has seldom had such a start.", "Of 161 random states and tops on covered faces, a search twice as long from another seed found one lower by over 0.1 eV for 29 (18%), by 1.12 eV at most, and only a higher one for 25. It found one for 1 of the 2 that had none.", "In 14 random cases with no spin in the narrower cells, VASP's r²SCAN+rVV10 gave the saddles' heights over their two ends within 0.008 eV of this program's on average (1.0% of their mean size), and 0.04 eV at worst."], "outcome": "The top is a saddle that was converged on DFT's forces, with a negative curvature along its mode. DFT relaxations from its two sides gave the structures before and after it. Those could stop at 0.05 eV/Å, so either may be a shelf and no true minimum.", "top_above_the_reactants_eV": {"covered": {"rev-vdW-DF2": 1.73, "r²SCAN+rVV10": 1.75, "optB88-vdW": 1.74, "RPBE": 1.7, "range": "0.05 eV, 3% of their mean size (0.02 eV without RPBE)"}, "clean": {"rev-vdW-DF2": 1.22, "r²SCAN+rVV10": 1.35, "optB88-vdW": 1.22, "RPBE": 1.3}}, "top_above_the_free_molecule_eV": {"covered": {"rev-vdW-DF2": 0.65, "r²SCAN+rVV10": 0.54, "optB88-vdW": 0.39, "RPBE": 2.75, "range": "2.36 eV, 218% of their mean size (0.26 eV without RPBE)", "signs": "agree"}, "clean": {"rev-vdW-DF2": -1.35, "r²SCAN+rVV10": -1.45, "optB88-vdW": -1.48, "RPBE": 1.63}}, "rise_of_the_top_from_the_clean_face_eV": {"rev-vdW-DF2": 2.0, "r²SCAN+rVV10": 1.99, "optB88-vdW": 1.87, "RPBE": 1.12, "range": "0.88 eV, 50% of their mean size (0.13 eV without RPBE)", "signs": "agree"}, "rates": {"about": "By transition-state theory, at kT/h over the highest in free energy of the top and the two sides, with no tunnelling, diffusion or count of equivalent paths. Where two fragments meet, a constant is per site, and is to be multiplied by both coverages. The adsorbate's atoms vibrate harmonically on a rigid slab, with imaginary modes and those under 50 cm⁻¹ raised to that, which understates the entropy of what is loosely bound. They leave out the layer's own vibrations and the entropy of its arrangements. The products apart have no energy here, so no rise to them is counted.", "°C": [200, 300, 400], "forward": {"rev-vdW-DF2_zero_point_change_to_the_top_eV": -0.21, "rev-vdW-DF2_prefactor_over_the_top_at_300_°C_per_s": "2.5e+12", "log10_rate_constant_per_s": {"rev-vdW-DF2": [-3.9, -1.0, 1.1], "r²SCAN+rVV10": [-4.1, -1.2, 0.9], "optB88-vdW": [-4.0, -1.0, 1.0], "RPBE": [-3.6, -0.8, 1.3], "range": [0.5, 0.4, 0.4], "range_without_RPBE": [0.2, 0.2, 0.2]}}, "from_the_gas": {"about": "Of an ideal gas that is trapped at every collision, and then either leaves or takes this step, on 15 sites a nm². It assumes a free way to where the path begins, which may be a ready hole in the layer, so the real chance may be orders of magnitude lower.", "collisions_per_site_and_s_at_10_Pa": [4100.0, 3700.0, 3500.0], "log10_chance_per_collision_if_the_way_in_is_free": {"rev-vdW-DF2": [-13.6, -12.5, -11.7], "r²SCAN+rVV10": [-12.5, -11.5, -10.9], "optB88-vdW": [-10.9, -10.2, -9.7], "RPBE": [-36.0, -31.0, -27.4], "range": [25.1, 20.8, 17.7], "range_without_RPBE": [2.7, 2.3, 2.0]}}}, "in_rev-vdW-DF2": {"apart": {"Ta((CH3)3CN)(N(CH3)2)3*": "N to 1 Al; Ta to a spectator's H"}, "along_the_path": {"before": {"eV_against_the_top_on_the_structures_mesh": -1.63, "parting_C30–H31_Å": 1.11, "bonded": "N to 1 Al; Ta to a spectator's H"}, "top": {"eV_against_the_top_on_the_structures_mesh": 0.0, "parting_C30–H31_Å": 1.92, "bonded": "N to 1 Al; H to 1 Al; Ta to a spectator's H"}, "after": {"eV_against_the_top_on_the_structures_mesh": -0.34, "parting_C30–H31_Å": 2.57, "bonded": "N to 1 Al; H to 2 Al; Ta to a spectator's H"}}, "at_the_top": {"bonds_to_the_slab_Å": {"N29–Al(s)": [2.03], "H31–Al(s)": [1.69]}, "own_bonds_Å": {"C2–C6": 1.54, "C6–C7": 1.54, "C6–C11": 1.54, "Ta1–N15": 1.78, "C6–N15": 1.44, "Ta1–N20": 2.03, "C16–N20": 1.45, "N20–C21": 1.45, "Ta1–N29": 2.3, "C25–N29": 1.48, "Ta1–C30": 2.73, "N29–C30": 1.41, "Ta1–N38": 1.99, "C34–N38": 1.46, "N38–C39": 1.46}, "bader_charge_e": -0.8, "bader_charges_e": {"Ta1": 2.32, "C2": 0.03, "C6": 0.41, "C7": 0.02, "C11": 0.03, "N15": -1.17, "C16": 0.35, "N20": -1.13, "C21": 0.34, "C25": 0.28, "N29": -1.33, "C30": 0.17, "C34": 0.33, "N38": -1.14, "C39": 0.35}, "work_function_eV": {"the_layer_alone": 3.96, "with_it": 3.57}, "moment_of_the_cell_μB": 0.83, "wavenumbers_cm-1": "414i 37 43 51 73 78 82 86 90 96 104 109 116 141 157 174 190 196 206 208 219 223 234 239 247 253 268 279 284 292 305 313 318 348 358 361 383 431 478 495 509 518 529 541 554 619 784 794 886 890 892 926 943 958 1008 1013 1027 1037 1038 1059 1066 1089 1110 1115 1128 1136 1139 1141 1175 1190 1193 1227 1230 1236 1254 1333 1337 1367 1376 1380 1386 1404 1410 1412 1415 1417 1419 1425 1426 1428 1431 1433 1436 1439 1442 1445 1449 1452 1458 1460 2849 2856 2864 2869 2878 2889 2891 2900 2910 2931 2935 2943 2967 2978 3001 3002 3004 3011 3014 3015 3019 3023 3038 3043 3047 3160", "to_the_nearest_spectators_Å": ["Ta1–H(l) 2.03", "H33–H(l) 2.07", "H10–H(l) 2.13"], "structure_Å": "Ta1 0.00 0.00 3.43; C2 -3.29 -0.44 5.65; H3 -4.33 -0.66 5.92; H4 -2.63 -1.00 6.33; H5 -3.10 0.63 5.81; C6 -3.02 -0.82 4.18; C7 -3.99 -0.04 3.28; H8 -5.04 -0.34 3.47; H9 -3.91 1.04 3.47; H10 -3.76 -0.22 2.22; C11 -3.22 -2.33 3.99; H12 -2.55 -2.90 4.65; H13 -4.26 -2.63 4.22; H14 -3.00 -2.62 2.95; N15 -1.67 -0.46 3.83; C16 0.34 -1.50 6.13; H17 1.05 -2.32 6.37; H18 -0.58 -1.95 5.75; H19 0.11 -0.98 7.09; N20 0.90 -0.58 5.15; C21 2.14 -0.02 5.66; H22 1.97 0.50 6.63; H23 2.90 -0.80 5.84; H24 2.57 0.71 4.96; C25 1.17 -2.76 2.67; H26 1.28 -2.72 3.77; H27 0.18 -3.18 2.43; H28 1.96 -3.41 2.26; N29 1.28 -1.39 2.12; C30 2.47 -0.77 2.55; H31 3.38 -1.74 1.16; H32 3.04 -1.19 3.37; H33 2.78 0.16 2.07; C34 1.28 2.71 3.50; H35 1.53 3.13 4.49; H36 1.23 3.55 2.78; H37 2.11 2.06 3.18; N38 0.01 1.99 3.53; C39 -1.10 2.89 3.80; H40 -0.97 3.39 4.78; H41 -2.05 2.34 3.80; H42 -1.15 3.69 3.02; Al(s) 1.46 -1.35 0.09; Al(s) 3.74 -2.79 -0.12; H(l) -0.72 0.06 1.53; H(l) 2.85 1.36 0.38; H(l) -2.94 -0.55 0.28"}}, "notes": ["Ta((CH3)3CN)(N(CH3)2)3* is bound differently on the clean face (Ta to 4 Al and 1 Ta; N to 1 Al (×3)), so the two faces' values are of unlike states.", "The two faces' tops are bound in unlike ways, so their difference includes a change of path.", "In RPBE the reactant lies above the free molecule at this structure, so barriers and rates from that state mean little there."], "run_times": ["a search for a fragment's layers with the learned potential PET-MAD (156 atoms): 4,353 s on 16 vCPUs (AMD EPYC).", "anneals by molecular dynamics, and relaxations with a learned potential, and not DFT (140 atoms): 97 s on one shared H100.", "relaxations with a learned potential, and not DFT (140 atoms): 2 s on one shared H100.", "rev-vdW-DF2 relaxation of a slab in our DFT code, 4 runs (140 atoms): 116 to 185 s each on 16 vCPUs (AMD EPYC).", "rev-vdW-DF2 single point on a slab in our DFT code, with a search for lower electronic states, 3 runs (140 atoms): 51 to 352 s each on 16 vCPUs (AMD EPYC).", "a search for a fragment's poses with the learned potential PET-MAD (154 atoms): 2,231 s on 16 vCPUs (AMD EPYC).", "a search for a step's saddles with the learned potential PET-MAD, 2 runs (154 to 182 atoms): 2,664 to 5,621 s each on 16 vCPUs (AMD EPYC).", "a search for a fragment's poses among spectators with the learned potential PET-MAD (182 atoms): 2,854 s on 16 vCPUs (AMD EPYC).", "rev-vdW-DF2 search for a saddle and its ends in our DFT code, with the learned potential PET-MAD choosing the steps (182 atoms): 4,912 s on 16 vCPUs (AMD EPYC).", "r²SCAN+rVV10 single point on a slab in our DFT code, with a search for lower electronic states (140 atoms): 192 s on 16 vCPUs (AMD EPYC).", "optB88-vdW single point on a slab in our DFT code, with a search for lower electronic states (140 atoms): 92 s on 16 vCPUs (AMD EPYC).", "RPBE single point on a slab in our DFT code, with a search for lower electronic states (140 atoms): 56 s on 16 vCPUs (AMD EPYC).", "rev-vdW-DF2 single point on a slab in our DFT code, with a search for lower electronic states (182 atoms): 497 s on 32 vCPUs (Intel Xeon).", "r²SCAN+rVV10 single point on a slab in our DFT code, with a search for lower electronic states (182 atoms): 727 s on 32 vCPUs (Intel Xeon).", "optB88-vdW single point on a slab in our DFT code, with a search for lower electronic states (182 atoms): 652 s on 32 vCPUs (Intel Xeon).", "RPBE single point on a slab in our DFT code, with a search for lower electronic states (182 atoms): 410 s on 32 vCPUs (Intel Xeon).", "rev-vdW-DF2 force constants of an adsorbate by finite differences in our DFT code, 7 runs (182 atoms): 2,091 to 4,122 s each on 16 vCPUs (AMD EPYC, Intel Xeon)."]}